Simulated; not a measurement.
{"formula": "Mn2IrGe", "space_group": "P4/mmm", "property": "altermagnetism and spin splitting", "method": {"name": "r²SCAN", "program": "dft", "known_error": "Its classing of a given order agreed with a second analysis for all 137 antiferromagnets in our tests, so it is as sure as the calculated order and structure."}, "notes": ["In the calculated order, spins are opposed in half of the Mn–Mn pairs at 2.71 Å and in half at 3.83 Å. The real crystal's pattern can be another.", "The values leave out spin–orbit coupling.", "The remaining notes are on the crystal's structure and ground state.", "r²SCAN can give a metal moments that are too large, or that the real one lacks, and can choose the wrong order.", "r²SCAN's large moments on Mn made several metals' volumes over 5% too large in our tests."], "caution": "The crystal's structure or ground state is in some doubt; see the notes after the results.", "structure": {"cell": {"a": 3.827, "c": 3.843}, "sites": [["Mn", "2e", 0, 0.5, 0.5], ["Ir", "1a", 0, 0, 0], ["Ge", "1c", 0.5, 0.5, 0]], "relaxed_in": "r²SCAN", "starting_structure": "a calculated one from the Alexandria database"}, "values": {"is_altermagnet": false, "largest_spin_moment_within_a_sphere_μB": 3.69, "best_other_order_less_best_altermagnet_meV_per_magnetic_atom": -110}, "ground_state": {"method": "r²SCAN", "program": "dft", "energy_above_hull_meV_per_atom": 17, "magnetic_order": "antiferromagnetic"}, "notes_on_the_results": {"notes": ["It isn't an altermagnet, since a translation takes one spin's atoms to the other's, which makes the two spins' bands the same at every k-point. Of the orders that were searched, the best altermagnet lies 110 meV per Mn higher. That compares the best order of each sort on the structure and k-points of the search's rougher runs, and so leaves out what each gains by relaxing.", "The remaining notes are on the crystal's structure and ground state.", "In its magnetic order, a distortion shifts atoms by up to 0.02 Å, which is averaged out in the structure that is given."]}}